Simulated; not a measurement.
{"formula": "Pd8Au2P", "space_group": "Immm", "property": "optical response and colour of a metal", "method": {"name": "r²SCAN", "program": "dft", "known_error": "In our tests on 21 metals, its reflectance near 633 nm missed the measured one by 4 percentage points in the median, but by 19 to 28 in copper, TiN and AuAl₂, and in an earlier test by 38 in VN."}, "notes": ["The spectrum is that of independent particles, without local fields or spin–orbit coupling. The free electrons' damping isn't calculated, but taken as 0.1 eV. The transitions between bands are smeared by 0.1 eV, and their lifetimes, which would smooth peaks and dips, are left out.", "A reflectance is a flat surface's at normal incidence, and the colour is that of its mirror reflection in daylight. They and ε are means over polarisations. The film is free-standing and has that mean ε, and the sunlight is AM1.5G. The sphere is far smaller than the wavelength, and a value for a range is a mean over photon energy.", "The lowest plasmon is taken as the first energy at which ε₁ rises through zero with an ε₂ under 2, or under 5 if that zero is sharp. The strongest peak of energy loss can lie far higher. Over 8 eV ε₁ often grazes zero, so the plasmon can be many eV wide, and another zero could have counted. Its energy hasn't been tested against measurement."], "values": {"unscreened_plasma_energy_of_free_electrons_eV": 3.99, "least_unscreened_plasma_energy_over_polarisations_eV": 3.31, "polarisation_of_plasmon_and_onset": "along b", "lowest_plasmon_eV": 22.7, "interband_onset_eV": null, "reflectance_percent": {"450 nm": 53, "550 nm": 59, "633 nm": 64, "650 nm": 65}, "permittivity_at_633_nm": {"ε1": -9.4, "ε2": 19}, "interband_ε2": {"0.5 eV": 90, "0.75 eV": 56, "1 eV": 41, "1.25 eV": 34, "1.5 eV": 29, "2 eV": 18, "3 eV": 11, "5 eV": 5.5}, "plasmonic_quality_−ε1/ε2_at_633_nm": 0.48, "colour_CIELAB": {"L*": 82, "a*": 1, "b*": 6, "C*": 6}, "sunlight_absorbed_by_an_opaque_piece_percent": 36, "daylight_through_a_10_nm_film_percent": 26, "width_of_hyperbolic_range_eV": 0.0, "absorption_of_a_small_sphere_in_water_um2_per_um3": {"400 to 700 nm": 19, "700 to 1350 nm": 4.4}, "mean_interband_ε2_from_800_to_2500_nm": 46}, "structure": {"cell": {"a": 4.578, "b": 5.654, "c": 13.239}, "sites": [["Pd", "4g", 0, 0.2449, 0], ["Pd", "4i", 0, 0, 0.187], ["Pd", "8l", 0, 0.245, 0.3718], ["Au", "4j", 0.5, 0, 0.3142], ["P", "2b", 0, 0.5, 0.5]], "relaxed_in": "r²SCAN", "starting_structure": "a calculated one from the Alexandria database"}, "ground_state": {"method": "r²SCAN", "program": "dft", "energy_above_hull_meV_per_atom": 45, "magnetic_order": "none"}, "notes_on_the_results": {"notes": ["The free electrons' plasma energy is 3.99 eV (3.3 along a, 4.4 along b and 4.2 along c). The plasmon is given for light polarised along b, where the crystal conducts best. That polarisation's ε₁ first rises through zero at 6.24 eV, but with an ε₂ of 3.6 that is too damped to count as a plasmon. With such a loss a zero counts only if its width is under a fifth of its energy, and this one's width is 2.87 eV. The lowest zero that is sharp, or has little loss, is the plasmon at 22.70 eV.", "For light polarised along b, the ε₂ of the transitions between bands is already over 1 at 0.3 eV, the lowest energy that is looked at, so no onset is given. A clear window, in which it stays under 1 just above the plasmon, is looked for only where the plasmon lies under 5 eV.", "At 633 nm, depending on the polarisation, it reflects 65% along a, 65% along b and 62% along c, a contrast of 3 points.", "The absorption of a small sphere of it in water has no strong, clear peak between 0.5 and 5 eV, but rises to 85 μm² per μm³ by 5 eV. The sphere's plasmon needs ε₁ near −3.5 and a small ε₂.", "From 6.08 eV to 6.80 eV, ε₁ is negative for one polarisation and positive for another, and that is the widest of several such stretches. But to count as hyperbolic it has to be larger in size than ε₂ in both, and no such range is 0.05 eV wide. Within that stretch it comes nearest at 6.23 eV, where ε is 0.38 + 3.4i along a, −0.02 + 3.6i along b and −0.38 + 3.6i along c."]}, "run_times": {"this_property": ["r²SCAN single point with independent-particle optics (11 atoms, 432 k-points, 187 bands, k·p interpolation between the k-points): 7.6 min on 4 vCPUs (Intel Xeon)."]}}